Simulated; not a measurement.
{"formula": "Sr2Ni15Zn2", "space_group": "R-3m", "property": "relaxed structure and formation energy", "method": {"name": "r²SCAN", "program": "dft", "known_error": "On magnetic metals in our tests, it missed measured formation enthalpies by 0.08 eV per atom and volumes by 2% on average. Its competing phases and elements may have used any of our builds. Put on one zero, their energies agreed within 0.13 meV per atom in nine of ten, but about one magnetic run in fifty ended in another state."}, "notes": ["A learned potential took the relaxation's first steps, and DFT finished it. No distortion of lower symmetry was looked for, except any that an order of spins or orbitals brings, so the crystal may be unstable against one.", "The hull is built from a list of measured and predicted phases of these elements, in the same method. Most of those were relaxed by a learned potential and then loosely by DFT, which in a few left the potential's cell as it was.", "In our tests the cohesive energies of 22 transition metals missed by 0.4 eV per atom on average, and a compound carries its elements' errors in proportion.", "The states at the Fermi level are averaged over about 0.1 eV.", "A label such as Ni1 counts that element's sites, in the structure's order.", "The formation energy is relative to fcc Sr (ferromagnetic in r²SCAN, unlike the real metal; the moments lower that metal by about 8 meV per Sr atom), ferromagnetic fcc Ni and hcp Zn.", "Our list of phases has no other structure of this formula, so none was compared.", "r²SCAN can give a metal moments that are too large, or that the real one lacks, and can choose the wrong order."], "values": {"formation_energy_eV_per_atom": -0.024, "energy_above_hull_meV_per_atom": 47, "cohesive_energy_eV_per_atom": 4.04, "band_gap_eV": 0.0, "states_at_fermi_level_per_eV_per_atom": 1.0, "unenhanced_sommerfeld_coefficient_mJ_per_K2_per_mol_of_atoms": 2.36, "density_g_per_cm3": 7.94, "volume_Å3_per_atom": 13.06, "magnetic_order": "ferromagnetic", "kind_of_order_is_decided_in_this_method": true, "net_moment_μB_per_formula_unit": 7.08, "dimensions_of_bonding": 3, "is_polar": false, "nearest_neighbours_Å": {"Ni–Ni": 2.38, "Zn–Zn": 2.43, "Sr–Zn": 3.01}, "neighbours": {"Sr": "1 Zn at 3.01 Å, 18 Ni at 3.02 to 3.29 Å and 1 Sr at 3.66 Å", "Ni1": "8 Ni (4 at 2.38 and 4 at 2.40 Å), 2 Zn at 2.56 Å and 2 Sr at 3.29 Å [icosahedron]", "Ni2": "8 Ni at 2.38 to 2.60 Å, 2 Zn at 2.71 Å and 2 Sr at 3.03 Å [distorted icosahedron]", "Ni3": "8 Ni at 2.40 to 2.60 Å, 1 Zn at 2.55 Å and 3 Sr (1 at 3.02, 1 at 3.15 and 1 at 3.17 Å) [distorted icosahedron]", "Zn": "1 Zn at 2.43 Å, 12 Ni (3 at 2.55, 3 at 2.56 and 6 at 2.71 Å) and 1 Sr at 3.01 Å"}, "lowest_mixture_of_other_formulas": [{"formula": "Ni", "share_of_atoms": 0.579}, {"formula": "SrNi2Zn", "space_group": "R-3m", "share_of_atoms": 0.421, "formation_energy_eV_per_atom": -0.17, "structure_is_from": "OQMD"}], "energy_above_that_mixture_meV_per_atom": 47}, "structure": {"cell": {"a": 8.423, "c": 12.116}, "sites": [["Sr", "6c", 0, 0, 0.349], ["Ni", "9d", 0.5, 0, 0.5], ["Ni", "18f", 0.2872, 0, 0], ["Ni", "18h", 0.1624, 0.8376, 0.1776], ["Zn", "6c", 0, 0, 0.1002]], "relaxed_in": "r²SCAN", "before_relaxation": {"source": "a calculated one from the Alexandria database", "space_group": "R-3m", "cell": {"a": 8.501, "c": 12.265}, "sites": [["Sr", "6c", 0, 0, 0.3485], ["Ni", "9d", 0.5, 0, 0.5], ["Ni", "18f", 0.2884, 0, 0], ["Ni", "18h", 0.1629, 0.8371, 0.1776], ["Zn", "6c", 0, 0, 0.1005]]}}, "notes_on_the_results": {"notes": ["The relaxed crystal is itself among the listed phases, one from Alexandria."]}, "run_times": {"relaxation_and_ground_state": ["The learned potential PET-OMat, first guess at the structure, which DFT may not use (19 atoms): 8 s on 4 vCPUs (AMD EPYC).", "r²SCAN single point, 2 runs (19 atoms): 27 s (200 k-points, light settings) and 42 s (50 k-points, spin-polarised) on 4 vCPUs (Intel Xeon).", "r²SCAN single point, 12 runs (spin-polarised): from 10 s (19 atoms, 200 k-points, light settings) to 3.4 min (38 atoms, 100 k-points, light settings) on 16 vCPUs, summing to 11 min.", "r²SCAN relaxation, 7 runs (spin-polarised): from 39 s (19 atoms, 175 k-points, 5 steps) to 5.3 min (38 atoms, 108 k-points, 4 steps) on 16 vCPUs, summing to 15 min.", "r²SCAN single point with band energies (19 atoms, 400 k-points, bands at 110 k-points, spin-polarised): 78 s on 16 vCPUs (Intel Xeon).", "Together these used 7.4 vCPU-hours."]}}